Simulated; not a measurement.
{"formula": "CeNi2Al3", "space_group": "P6/mmm", "property": "sound speeds, the Debye temperature, and rough estimates of the thermal conductivity", "method": {"name": "Christoffel's equation for sound, starting from the crystal as relaxed in AM05", "program": "VASP 6.6.1", "run_in": "AM05", "by_quantity": ["Debye temperature, longitudinal speed of sound, transverse speed of sound: AM05, from the elastic constants"], "in_general": "The elastic constants, from strained cells in the ground state's own method, give the speeds and the Debye temperature. Cahill's model gives the conductivity of a glass, and Slack's formula a rough one for the crystal, with no scattering calculated and the anharmonicity guessed from Poisson's ratio. In our test on 51 measured crystals, with r²SCAN's elastic constants, Slack's was typically off by a factor of 2.6, either way. The ground state's own program gives the stresses. Our own scripts fit the elastic constants to them, and apply the published formulas."}, "values": {"longitudinal_sound_speed_of_a_polycrystal_in_km/s": 6.17, "shear_sound_speed_of_a_polycrystal_in_km/s": 3.64, "Debye_mean_of_the_sound_speeds_in_km/s": 4.02, "highest_sound_speed_in_any_direction_in_km/s": 6.4, "lowest_sound_speed_in_any_direction_in_km/s": 3.47, "acoustic_impedance_of_a_polycrystal_in_MRayl": 36.5, "Debye_temperature_from_the_elastic_constants_in_K": 477, "least_lattice_thermal_conductivity_at_300_K_by_Cahill's_model_in_W/(m_K)": 1.02, "lattice_thermal_conductivity_at_300_K_by_Slack's_formula_in_W/(m_K)": null}, "structure": {"cell": {"a": 5.232, "c": 4.003}, "sites": [["Ce", "1a", 0, 0, 0], ["Ni", "2c", "1/3", "2/3", 0], ["Al", "3g", 0.5, 0, 0.5]], "relaxed_in": "AM05", "starting_structure": "a calculated one from the Materials Project"}, "notes_on_the_results": {"notes": ["Sound, from the elastic constants by VASP's AM05: in a polycrystal 6.17 km/s lengthwise and 3.64 in shear, from a bulk modulus of 121 GPa, a shear modulus of 78.3 GPa and a density of 5.92 g/cm³. Its acoustic impedance is 36.5 MRayl.", "The three waves' speeds in km/s are 5.92, 3.88 and 3.47 along a; 6.33, 3.88 and 3.88 along c. Over all directions they range from 3.47 to 6.40.", "Debye temperature: 477 K, from a mean speed of 4.02 km/s, which is over the single crystal's directions and weights the slowest waves most.", "Cahill's model gives 1.02 W/(m K) at 300 K for the conductivity that its lattice would have as a glass, which is roughly the least that it could have.", "In AM05 it is a metal, whose electrons carry and scatter heat, so Slack's estimate is left out."]}, "run_times": {"this_calculation": ["The learned potential PET-OMat, finite-difference Hessian to precondition DFT's relaxation, 4 runs (6 atoms): 1 to 11 s each on 4 vCPUs (Intel Xeon), summing to 22 s.", "VASP, AM05 relaxation in a fixed cell for the elastic constants, 4 runs (6 atoms, 2,873 k-points): from 2.8 min (1 step) to 25 min (2 steps) on 16 vCPUs, summing to 58 min.", "Together these used 16 vCPU-hours."]}}